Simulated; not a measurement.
{"formula": "La3Ni2Ge4", "space_group": "C2/m", "property": "plasma frequency and Fermi velocity", "method": {"name": "r²SCAN", "program": "The DFT code and BoltzTraP2 26.3.1", "known_error": "In our tests on 28 metals, its plasma frequencies missed the measured ones by 13% in the median and were mostly too high, most of all in the magnets Fe and FeSn, at 1.7 and 2.6 times the measured."}, "notes": ["BoltzTraP2 interpolated the bands from 757 irreducible k-points. The sums over the Fermi surface are at 300 K, without spin–orbit coupling. The plasma frequency is Drude's, unscreened. All electrons are taken to have one mean free path λ, which isn't calculated. Correlations that make electrons heavier are left out."], "structure": {"cell": {"a": 11.349, "b": 4.204, "c": 8.423, "beta": 98.76}, "sites": [["La", "2a", 0, 0, 0], ["La", "4i", 0.3391, 0, 0.3395], ["Ni", "4i", 0.394, 0, 0.7203], ["Ge", "4i", 0.0598, 0, 0.3792], ["Ge", "4i", 0.2798, 0, 0.9265]], "relaxed_in": "r²SCAN", "starting_structure": "a calculated one from the Alexandria database"}, "values": {"plasma_frequency_eV": 2.39, "rms_fermi_velocity_1e5_m_per_s": 2.84, "resistivity_times_mean_free_path_1e-16_ohm_m2": 27.1, "lowest_plasma_frequency_eV": 1.57, "highest_plasma_frequency_eV": 2.77, "resistivity_times_mean_free_path_along_best_axis_1e-16_ohm_m2": 20.2, "resistivity_times_mean_free_path_along_worst_axis_1e-16_ohm_m2": 55.3}, "ground_state": {"method": "r²SCAN", "program": "dft", "energy_above_hull_meV_per_atom": 0, "magnetic_order": "none"}, "notes_on_the_results": {"notes": ["The plasma frequency is 2.77 eV at 15° from a, 2.63 along b and 1.57 at 15° from the normal to the ab plane, with a root mean square of 2.39. On their own k-mesh, these sums have 0.60 states per eV and atom at the Fermi level.", "The resistivity times λ is 20.2 × 10⁻¹⁶ Ω m² at 13° from a, 23.2 along b and 55.3 at 13° from the normal to the ab plane, with a harmonic mean of 27.1."]}, "run_times": {"this_property": ["r²SCAN single point with band energies, 5 runs (9 atoms, 240 k-points): from 15 s (bands at 112 k-points) to 28 s (bands at 757 k-points) on 16 vCPUs (AMD EPYC), summing to 1.8 min.", "BoltzTraP2, band interpolation and Boltzmann transport, 3 runs (9 atoms, 6 bands): from 3 s (112 irreducible k-points) to 4 s (757 irreducible k-points) on 4 vCPUs (Intel Xeon), summing to 10 s.", "Together these used 29 vCPU-minutes."]}}